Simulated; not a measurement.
{"material": "A free film of wurtzite (P6₃mc) AlN with (0001) faces, 7 layers of cations thick, in a 2×2 cell, at its crystal's own lattice, with 3 × (OH⁻ added on the polarisation's positive face and H⁺ added on its negative one) in the cell, doped with 1 × (1 Ga for Al) in the cell", "series": ["A free film of wurtzite (P6₃mc) AlN with (0001) faces, 7 layers of cations thick, in a 2×2 cell, at its crystal's own lattice, with 3 × (OH⁻ added on the polarisation's positive face and H⁺ added on its negative one) in the cell, doped with 1 × (a dopant's neutral group) in the cell. What changes is the dopant."], "method": "Plane-wave PAW DFT in VASP 6.6.1, with static nuclei and a 600 eV cutoff, on a neutral periodic film of Al27GaN28H6O3 with 14 Å of vacuum and a dipole correction. It was cut from the crystal's r²SCAN+rVV10 structure (indexed on a cell of 3.102, 3.102 and 4.970 Å at 90.0°, 90.0° and 120.0°), with a face of 6.203 × 6.203 Å at 60.0°. Energies are on a 3×3 k-mesh. Levels are on a 2×2 one with Γ, which can miss a band's edge, and so are HSE06's energies, as differences from r²SCAN+rVV10's. One-shot HSE06 is HSE06's energy and levels on r²SCAN+rVV10's orbitals, without self-consistency. There is no vibrational energy, substrate or electrode. The cell has 28 cation sites, 4 in each layer, so the dopants aren't dilute. At each depth the learned potential PET-MAD, with an electrostatic term of ours, searched their sites and surroundings, from the undoped film's r²SCAN+rVV10 structure. The dopants stay in the named layers of cations, or for an anion beside them, and anything that only balances their charge may lie about a layer further. The middle is only 3 layers under a face's, so it isn't the bulk. The faces' water and hydroxyls start as in the undoped film. Their protons may move, and their O may be replaced or taken, but they weren't otherwise searched again. A vacancy is the undoped film's site that ends empty, so one at an adsorbed water's or hydroxyl's place means that this has filled the vacancy in the lattice. r²SCAN+rVV10 relaxed the lowest few, with every atom free and steps from PET-MAD, and the other functionals' values are single points on the lowest that keeps the phase, or failing that the lowest. For the solution energy the undoped film takes up 1 cation of wurtzite GaN and gives off 1 cation of wurtzite AlN. By our own mark, a doped film keeps its phase if the bonds of the half of its cations that lie furthest from the dopants are, as vectors, within 0.16 Å of the undoped film's on average.", "known_errors": ["r²SCAN+rVV10's segregation energies, against 4 estimated from annealed surfaces (Y in ZrO2 and Al2O3, Ca in MgO and Mg in Al2O3): 143% off on average (our mark is 50%), and 3 are too large in size; 4 of 4 have the right sign. This missed our marks. Their trends across dopants, and the solution energies, are unchecked.", "The crystals' ionisation energies in HSE06, one-shot or self-consistent, against 9 from photoemission on oxides and GaN: 7% off on average (our mark is 10%), and 3 are too large in size; the changes between them are 71% off (mark 50%), and 24 of 27 go the right way. This missed our marks.", "A search with twice the effort, from another seed, found a lower form, by over 0.05 eV a cell, in 3 of 35 of the dopants' depths that keep their phase. The largest gain was 1.05 eV a cell, or 70% of their mean solution energy.", "With hydrogen on the faces, the levels depend on which of several nearly tied arrangements is lowest. In 33 of our first 94 watered films with several forms, those within 0.1 eV of each other differed by over 0.5 eV in the vacuum's step, and by up to 1.9 eV, or 30% of an ionisation energy.", "In PBEsol, Quantum ESPRESSO's energies for each area differ from VASP's by 1.1% on average, in 82 of our bare films.", "On average over the 39 of our bare AlN films that had both, one-shot HSE06 differs from self-consistent HSE06 by 0.2% in the energy for each area, +0.12 eV (+1.9%) in the ionisation energy and +0.01 eV (+0.3%) in the gap.", "A dopant's own empty level may be further off. One-shot gaps are wider than self-consistent ones by 10% in TiO2, 32% in CeO2, and within 5% of them in our other compounds that had both.", "A doped film often has several nearly tied forms, and which is lowest can change the vacuum's step by 1 eV, or as much as its whole size."], "thickness_at_the_crystal's_density_nm": 1.74, "the_polarisation's_positive_face": "top", "segregation_energy_eV_per_Ga": {"about": "The film's energy with the dopants there, over that with them in its middle.", "in the top layer": {"r²SCAN+rVV10": 0.04, "r²SCAN": 0.032, "PBEsol": 0.04, "LDA": 0.056, "one-shot HSE06": 0.052, "methods_agree_on_the_sign": "yes"}, "in the bottom layer": {"r²SCAN+rVV10": -0.051, "r²SCAN": -0.063, "PBEsol": -0.089, "LDA": -0.082, "one-shot HSE06": -0.076, "methods_agree_on_the_sign": "yes"}}, "about_the_edges": "Against the vacuum beside each face. The film's own edges are its last filled and first empty levels, wherever in the film they lie.", "the_undoped_film's_own_edges_eV": {"r²SCAN+rVV10": {"top": {"ionisation_energy": 5.37, "electron_affinity": 2.67}, "bottom": {"ionisation_energy": 3.49, "electron_affinity": 0.79}, "gap": 2.7}, "one-shot HSE06": {"top": {"ionisation_energy": 6.02, "electron_affinity": 2.7}, "bottom": {"ionisation_energy": 4.14, "electron_affinity": 0.82}, "gap": 3.32}}, "about_the_sites": "Coordinations are Hoppe's effective ones, with their weighted bond lengths, and charges are Bader's.", "with_the_dopants": {"in the top layer": {"search": "PET-MAD relaxed 352 starts, of which 0 left the phase, and r²SCAN+rVV10 relaxed 3. Of PET-MAD's starts, 4 came from the forms that like dopants or hosts take. The others ended +0.04 and +0.07 eV from this one.", "r²SCAN+rVV10_change_in_the_bonds_far_from_them_A": 0.0, "that_change_in_each_layer_from_the_top_A": [0.07, 0.03, 0.01, 0.0, 0.0, 0.0, 0.0], "solution_energy_eV_per_Ga": {"r²SCAN+rVV10": 0.067, "r²SCAN": 0.062, "PBEsol": 0.079, "LDA": 0.064, "one-shot HSE06": 0.076, "methods_agree_on_the_sign": "yes"}, "change_from_the_undoped_film_in_the_top's_vacuum_over_the_bottom's_eV": {"r²SCAN+rVV10": 0.02, "r²SCAN": 0.02, "PBEsol": 0.02, "LDA": 0.02}, "the_film's_own_edges_eV": {"r²SCAN+rVV10": {"top": {"ionisation_energy": 5.26, "electron_affinity": 2.69}, "bottom": {"ionisation_energy": 3.37, "electron_affinity": 0.79}, "gap": 2.58}, "one-shot HSE06": {"top": {"ionisation_energy": 5.9, "electron_affinity": 2.71}, "bottom": {"ionisation_energy": 4.01, "electron_affinity": 0.82}, "gap": 3.19}}, "r²SCAN+rVV10_sites": [{"what": "Ga", "depth_under_the_top_layer_A": 0.26, "coordination": 3.9, "bond_A": 1.942, "bader_charge_e": 1.62}]}, "in the middle": {"search": "PET-MAD relaxed 175 starts, of which 0 left the phase, and r²SCAN+rVV10 relaxed 1. Of PET-MAD's starts, 1 came from the forms that like dopants or hosts take.", "r²SCAN+rVV10_change_in_the_bonds_far_from_them_A": 0.0, "that_change_in_each_layer_from_the_top_A": [0.0, 0.0, 0.02, 0.03, 0.01, 0.0, 0.0], "solution_energy_eV_per_Ga": {"r²SCAN+rVV10": 0.026, "r²SCAN": 0.03, "PBEsol": 0.039, "LDA": 0.008, "one-shot HSE06": 0.024, "methods_agree_on_the_sign": "too close to tell"}, "change_from_the_undoped_film_in_the_top's_vacuum_over_the_bottom's_eV": {"r²SCAN+rVV10": -0.08, "r²SCAN": -0.08, "PBEsol": -0.08, "LDA": -0.08}, "the_film's_own_edges_eV": {"r²SCAN+rVV10": {"top": {"ionisation_energy": 5.38, "electron_affinity": 2.59}, "bottom": {"ionisation_energy": 3.58, "electron_affinity": 0.79}, "gap": 2.79}, "one-shot HSE06": {"top": {"ionisation_energy": 6.02, "electron_affinity": 2.61}, "bottom": {"ionisation_energy": 4.23, "electron_affinity": 0.82}, "gap": 3.41}}, "r²SCAN+rVV10_sites": [{"what": "Ga", "depth_under_the_top_layer_A": 7.69, "coordination": 4.0, "bond_A": 1.942, "bader_charge_e": 1.61}]}, "in the bottom layer": {"search": "PET-MAD relaxed 352 starts, of which 0 left the phase, and r²SCAN+rVV10 relaxed 2. Of PET-MAD's starts, 4 came from the forms that like dopants or hosts take. The others ended +0.07 eV from this one.", "r²SCAN+rVV10_change_in_the_bonds_far_from_them_A": 0.0, "that_change_in_each_layer_from_the_top_A": [0.0, 0.0, 0.0, 0.0, 0.01, 0.03, 0.12], "solution_energy_eV_per_Ga": {"r²SCAN+rVV10": -0.025, "r²SCAN": -0.033, "PBEsol": -0.05, "LDA": -0.074, "one-shot HSE06": -0.052, "methods_agree_on_the_sign": "too close to tell"}, "change_from_the_undoped_film_in_the_top's_vacuum_over_the_bottom's_eV": {"r²SCAN+rVV10": -0.03, "r²SCAN": -0.03, "PBEsol": -0.02, "LDA": -0.02}, "the_film's_own_edges_eV": {"r²SCAN+rVV10": {"top": {"ionisation_energy": 5.37, "electron_affinity": 2.72}, "bottom": {"ionisation_energy": 3.52, "electron_affinity": 0.87}, "gap": 2.66}, "one-shot HSE06": {"top": {"ionisation_energy": 6.02, "electron_affinity": 2.7}, "bottom": {"ionisation_energy": 4.17, "electron_affinity": 0.85}, "gap": 3.32}}, "r²SCAN+rVV10_sites": [{"what": "Ga", "depth_under_the_top_layer_A": 15.17, "coordination": 4.0, "bond_A": 1.931, "bader_charge_e": 1.62}]}}, "r²SCAN+rVV10_structure_with_the_dopants_in_the_bottom_layer": {"cell_A": [[6.203, 0.0, 0.0], [3.102, 5.372, 0.0], [0.0, 0.0, 32.8]], "fractional_positions": {"H": "0.5867 0.1513 0.7873; 0.0386 0.9760 0.7845; 0.4113 0.0318 0.7828; 0.6680 0.1673 0.2127; 0.1659 0.6693 0.2127; 0.1659 0.1673 0.2127", "N": "0.5279 0.0702 0.7664; 0.0178 0.9821 0.7537; 0.6477 0.6715 0.7062; 0.1782 0.1615 0.6944; 0.8306 0.8364 0.6265; 0.8301 0.3395 0.6245; 0.3368 0.8285 0.6239; 0.3378 0.3320 0.6225; 0.1658 0.1670 0.5484; 0.1641 0.6690 0.5484; 0.6673 0.6686 0.5481; 0.6689 0.1663 0.5480; 0.3332 0.3345 0.4724; 0.3335 0.8341 0.4722; 0.8332 0.3351 0.4720; 0.8331 0.8344 0.4718; 0.1667 0.1678 0.3963; 0.6666 0.1680 0.3962; 0.1668 0.6678 0.3962; 0.6665 0.6679 0.3953; 0.3333 0.3346 0.3211; 0.8349 0.8362 0.3196; 0.8350 0.3313 0.3196; 0.3301 0.8362 0.3196; 0.6667 0.6679 0.2455; 0.6749 0.1638 0.2438; 0.1625 0.6762 0.2438; 0.1625 0.1638 0.2438", "O": "0.0288 0.4849 0.7548; 0.6459 0.2095 0.6988; 0.1941 0.6394 0.6954", "Al": "0.8316 0.8073 0.7380; 0.8791 0.3213 0.7244; 0.3205 0.3197 0.7226; 0.2968 0.8472 0.7158; 0.6648 0.6682 0.6473; 0.6645 0.1743 0.6441; 0.1696 0.6609 0.6407; 0.1688 0.1671 0.6396; 0.8309 0.8354 0.5680; 0.8308 0.3370 0.5672; 0.3355 0.8318 0.5668; 0.3353 0.3334 0.5658; 0.1661 0.1675 0.4910; 0.1653 0.6687 0.4909; 0.6671 0.6681 0.4909; 0.6679 0.1670 0.4908; 0.3333 0.3346 0.4150; 0.3342 0.8340 0.4148; 0.8329 0.3356 0.4147; 0.8328 0.8341 0.4146; 0.1653 0.1664 0.3391; 0.6695 0.1665 0.3391; 0.1653 0.6708 0.3391; 0.6666 0.6679 0.3374; 0.8271 0.8284 0.2619; 0.8271 0.3471 0.2619; 0.3458 0.8284 0.2619", "Ga": "0.3333 0.3347 0.2627"}}, "run_times": ["a crystal's r²SCAN+rVV10 relaxation in VASP, with steps from PET-MAD, 2 runs (4 atoms): 162 to 240 s each on 8 vCPUs (AMD EPYC, Intel Xeon).", "a search of the faces with the learned potential PET-MAD, 4 runs (14 to 65 atoms): 182 to 377 s each on 16 vCPUs (AMD EPYC, Intel Xeon).", "a film's r²SCAN+rVV10 relaxation in VASP, with steps from PET-MAD, 8 runs (65 atoms): 506 to 871 s each on 32 vCPUs (AMD EPYC, Intel Xeon).", "a search of the dopants' sites with the learned potential PET-MAD, 10 runs (65 atoms): 79 to 185 s each on 32 vCPUs (AMD EPYC, Intel Xeon).", "a search of the dopants' sites with the learned potential PET-MAD, 3 runs (65 atoms): 18 to 75 s each on 8 vCPUs (AMD EPYC).", "a film's single points in VASP, in r²SCAN+rVV10, r²SCAN, PBEsol and the LDA, with Bader's charges by critic2, 4 runs (65 atoms): 796 to 948 s each on 32 vCPUs (AMD EPYC, Intel Xeon).", "a film's one-shot HSE06 single point in VASP, after one in r²SCAN+rVV10, 4 runs (65 atoms): 595 to 788 s each on 16 vCPUs (AMD EPYC, Intel Xeon).", "a crystal's single points in VASP, in r²SCAN+rVV10, r²SCAN, PBEsol and the LDA, with Bader's charges by critic2, 3 runs (4 to 16 atoms): 139 to 229 s each on 8 vCPUs (AMD EPYC, Intel Xeon).", "a crystal's one-shot HSE06 single point in VASP, after one in r²SCAN+rVV10, 3 runs (4 to 16 atoms): 73 to 108 s each on 8 vCPUs (AMD EPYC, Intel Xeon)."]}